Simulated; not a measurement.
{"formula": "Ti6MnFe", "space_group": "I4/mmm", "property": "a calculation that gave no result", "of": {"calculation": "magnetocrystalline anisotropy", "settings": {"functional": "r2SCAN", "self-consistent": false}}, "method": {"name": "magnetocrystalline anisotropy, for the crystal as relaxed in r²SCAN", "program": "dft"}, "notes": ["The remaining notes are on the crystal's structure and ground state.", "r²SCAN puts the magnetic metals Cr, Fe and Co too low in energy beside many of their compounds, so one that has been made can seem unstable, most of all where that element is among its competing phases.", "r²SCAN can give a metal moments that are too large, or that the real one lacks, and can choose the wrong order."], "structure": {"cell": {"a": 4.229, "c": 13.537}, "sites": [["Ti", "4e", 0, 0, 0.2481], ["Ti", "8g", 0, 0.5, 0.1061], ["Mn", "2a", 0, 0, 0], ["Fe", "2b", 0, 0, 0.5]], "relaxed_in": "r²SCAN", "starting_structure": "a calculated one from the Alexandria database"}, "ground_state": {"method": "r²SCAN", "program": "dft", "energy_above_hull_meV_per_atom": 51, "magnetic_order": "antiferromagnetic"}, "notes_on_the_results": {"notes": ["The anisotropy is not settled, since the spins' response to spin–orbit coupling could not be solved."]}, "run_times": {"this_calculation": ["r²SCAN single point with force-theorem magnetic anisotropy, stopped by an error (16 atoms, 225 k-points, spin-polarised): 3.6 min on 16 vCPUs (AMD EPYC)."]}}